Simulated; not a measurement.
{"formula": "RuIn3", "space_group": "P4_2/mnm", "property": "core-level binding energy in X-ray photoemission", "of": {"line": "Ru 3d5/2"}, "method": {"name": "HSE06 without the valence electrons' spin–orbit coupling, with a core electron taken out of one atom in a supercell of 32 atoms, and the valence electrons relaxed (ΔSCF)", "program": "dft", "known_error": "In our tests without moments, this calculation in HSE06 put 15 measured lines of elements past Ti too low by 0.4 to 2.8 eV, so only differences between one element's crystals should be set against measurements."}, "notes": ["The hole leaves the supercell charged. The DFT code adds 0.11 eV for its periodic images, with the electrons' permittivity of 21.6 to 21.7 that it gives in r²SCAN.", "Counted from the valence band's top, an energy tells as much of that top as of the atom's charge, and a spectrum that is counted from the Fermi level would lie higher.", "The energies are the calculation's own, with no measured line to set their scale. In the supercell, the DFT code's search for a lower state of the electrons was off. Satellites, vibrations and surfaces are left out.", "The remaining notes are on the crystal's structure and ground state.", "In an intermetallic compound, boride, carbide or silicide of a transition metal, the gap in r²SCAN can be too wide as well as too narrow."], "values": {"binding_energy_from_the_valence_band_top_eV": 277.4, "counted_from": "the valence band's top"}, "structure": {"cell": {"a": 7.022, "c": 7.297}, "sites": [["Ru", "4f", 0.156, 0.156, 0], ["In", "4c", 0, 0.5, 0], ["In", "8j", 0.3448, 0.3448, 0.2636]], "relaxed_in": "r²SCAN", "starting_structure": "a calculated one from the Materials Project"}, "ground_state": {"method": "r²SCAN", "program": "dft", "energy_above_hull_meV_per_atom": 0, "magnetic_order": "none"}, "notes_on_the_results": {"notes": ["The same calculation in plain r²SCAN gives 279.48 eV. Part of that difference is the core's own, and alike in all of the element's crystals.", "The energies include +0.08 eV, by which a finer search of the k-points moves their zero in the ground state's own functional.", "The remaining notes are on the crystal's structure and ground state.", "The crystal's relaxation began in space group P-4n2 with 16 atoms in the primitive cell, and ended within 0.03 Å of the higher symmetry of space group P4_2/mnm."]}, "run_times": {"this_property": ["HSE06 single point (16 atoms, 32 k-points): 25 s on 16 vCPUs (AMD EPYC).", "r²SCAN DFPT permittivity and Born charges with their ground state (16 atoms, 5×5×5 k-mesh, 5×5×5 k-mesh for the density and further k-points of its own for the field's response): 21 s on 16 vCPUs (AMD EPYC).", "pydefect, image-charge correction: 1 s on 4 vCPUs (Intel Xeon).", "HSE06 ΔSCF core-level binding energy from a ground state and a spin-polarised core-hole run (32 atoms, 16 k-points): 11 min on 32 vCPUs (AMD EPYC).", "r²SCAN single point (16 atoms, 32 k-points): 11 s on 4 vCPUs (AMD EPYC).", "r²SCAN ΔSCF core-level binding energy from a ground state and a spin-polarised core-hole run (32 atoms, 16 k-points): 67 s on 16 vCPUs (AMD EPYC).", "Together these used 6.3 vCPU-hours."]}}